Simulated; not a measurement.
{"material": "amorphous SiO₂/largely crystalline HfO₂ with an oxide layer of 75% Al and 25% Gd", "family": "dipole layers between amorphous silica and largely crystalline hafnia", "design": {"dopant": "Al", "codopant": "Gd", "share": 25}, "added_cations_1e14_per_cm2": {"Al": 5.44, "Gd": 1.81}, "method": "Learned potentials made this structure. NEP89 quenched the two films, and PET-MAD relaxed them, and then, with every mass set to 25 u, melted the middle of the stack at 5000 K, held it at 3200 K for 4.5 ps, cooled it to 1400 K in 9 ps and then to 100 K, and relaxed it. r²SCAN in VASP at 420 eV (PAW, Γ point, dipole correction) then relaxed it for up to 12 steps, towards 0.12 eV/Å. Atoms tagged 0 stayed where the potentials put them, and those tagged 2 moved as one body. A threshold shift is the vacuum step of a blank, which is the same stack with a layer of HfO₂, less this stack's. The learned potential is poor for open 4f shells, so it melted Y in place of Gd, and only the DFT relaxation tells the two apart. There Gd is trivalent, with its 4f electrons held in the core, so their levels are left out of the gap. Our DFT code has no PAW file of Eu, Gd or Yb with 4f in the core, so VASP calculated these cells. The undoped ones are our DFT code's.", "check_against_measurements": "This method missed its check: for six elements, differences between mean shifts were 0.32 V off, where 0.25 was allowed and predicting no change gives 0.44. That supports a large change's direction, and not its size. The other quantities are unchecked. Measured with Al alone, in other stacks: +40 mV for each 10¹⁴/cm² (Suarez-Segovia et al., IEEE Electron Device Letters), and +0.12 V for 0.56 nm of its oxide (Zheng et al., IEEE Transactions on Electron Devices, 2022). Measured with Gd alone, in other stacks: about −0.35 V from a cap of unknown dose, though +0.11 V without the gate's silicon overlayer (Caraveo-Frescas et al., Applied Physics Letters, 2012).", "limits": "There is no silicon channel, gate metal or fixed charge, and the layer was put at the interface by hand. The potentials have no explicit long-range electrostatics. PET-MAD's energies favour large dipoles more than r²SCAN's do, so it probably exaggerates differences between layers. The slab's free faces can set its gap. The melt's height is fixed by an assumed volume for each oxide, which the added thickness mostly repeats.", "note": "This is one small glass. Its step scatters from glass to glass by 0.6 to 1.2 V, depending on the layer, so only the mean of many is a prediction. A state's shares are of its weight inside VASP's PAW spheres, and another division would give other shares.", "zero_of_the_shifts": "The blank only adds HfO₂ to HfO₂, which should shift nothing, yet its vacuum step lies 0.26 ± 0.05 V from that of the stack with no layer, for an unknown cause. So the zero of these shifts is unsure by about that much, and those from the blank were mostly more negative than the measured ones. This layer's mean shift is negative from the blank and positive from the stack with no layer, so the calculation doesn't show which way it moves a threshold.", "threshold_shift_of_all_cells_V": {"mean": -0.094, "standard_error": 0.076, "cells": 127, "mean_from_the_stack_with_no_layer": 0.171}, "r2SCAN": {"vacuum_step_hafnia_less_silica_eV": -0.893, "slab_gap_eV": 3.701, "highest_filled_state_shares": {"O": 0.94, "Si": 0.0, "Hf": 0.06, "Gd": 0.0, "Al": 0.0}, "lowest_empty_state_shares": {"O": 0.19, "Si": 0.0, "Hf": 0.73, "Gd": 0.07, "Al": 0.01}, "threshold_shift_V": -0.751, "largest_force_left_eV_per_angstrom": 0.095, "dopants": {"Al": {"effective_coordination_number": 4.03, "oxygen_bond_angstrom": 1.766, "share_of_its_oxygens_on_Si": 0.38, "share_of_its_oxygens_on_Hf": 0.67}, "Gd": {"effective_coordination_number": 4.72, "oxygen_bond_angstrom": 2.259, "share_of_its_oxygens_on_Si": 0.45, "share_of_its_oxygens_on_Hf": 0.64}}, "Si_O_Si_bridges": 41, "oxygens_on_one_Si": 14, "O_O_bonds": 0}, "structure_from_the_learned_potentials": {"cell_angstrom": [10.5, 10.5, 29.0], "elements": "O O O O O O Si Si Si O O O Si O Si Si Si Si O O O O O Si O O O Si O O Si O O O Si O O O Si O O Si O O O O O Si Si O Si O O O O O Si O O Si O Si O Si Si Si O O Si O O O O Hf Hf O Hf Hf O O Hf O O O Hf O O O O O O O Hf O Hf O O O O O Hf Hf O O O Hf Hf Hf O Hf O Hf O O O Hf O Hf O O O O O Hf O O O O O Hf O O Hf O Hf O O O Hf O O Hf Hf O O O Gd O O Al Al O O O Gd O Al Al O O O O Al Al", "tags": "11001100000011010001100001110101101101101100000100001011100001010101011112222112122221212122212121222122211211112112121221211112221211111111221211111111111111111111", "positions_angstrom": [[0.393, 5.004, 12.452], [3.672, 5.064, 10.882], [2.245, 6.961, 6.14], [9.739, 0.756, 5.353], [9.827, 1.164, 10.118], [7.66, 10.204, 9.886], [4.377, 3.445, 6.921], [8.325, 4.834, 6.702], [2.793, 5.748, 7.068], [3.972, 4.904, 6.289], [1.731, 2.239, 8.991], [9.006, 8.667, 5.681], [4.153, 0.804, 11.583], [2.898, 10.341, 11.27], [6.05, 4.673, 8.929], [8.542, 0.583, 10.962], [5.438, 9.182, 6.757], [8.047, 7.608, 6.478], [8.058, 1.578, 7.124], [1.198, 2.02, 11.695], [0.96, 9.206, 10.088], [2.16, 9.079, 7.89], [0.265, 2.458, 6.93], [9.608, 6.411, 8.712], [4.755, 3.789, 8.481], [7.012, 3.828, 9.889], [1.734, 8.317, 12.442], [8.224, 6.928, 15.148], [3.973, 8.956, 6.082], [8.492, 4.225, 11.97], [6.451, 1.424, 7.002], [7.593, 1.828, 11.496], [3.395, 7.744, 10.564], [10.213, 9.863, 7.56], [9.813, 4.776, 11.205], [10.443, 3.708, 10.188], [1.187, 9.284, 5.483], [5.565, 6.091, 9.586], [4.224, 3.817, 11.828], [9.506, 5.06, 7.814], [9.49, 6.086, 10.305], [2.27, 8.872, 11.031], [5.422, 9.258, 8.4], [1.712, 4.614, 7.54], [3.032, 2.526, 6.807], [6.487, 8.022, 6.351], [5.645, 2.652, 6.29], [3.958, 6.368, 9.885], [9.346, 2.083, 6.264], [3.34, 6.514, 8.381], [2.411, 8.58, 6.354], [6.914, 4.845, 7.548], [4.428, 0.836, 13.167], [8.411, 7.38, 8.087], [6.788, 6.193, 15.442], [8.956, 10.251, 12.303], [0.596, 2.204, 10.222], [0.404, 7.352, 8.484], [8.251, 6.157, 5.764], [1.647, 2.975, 7.562], [6.047, 0.08, 6.198], [0.897, 3.627, 16.276], [5.942, 1.275, 8.534], [7.211, 3.395, 11.422], [10.173, 9.781, 5.939], [6.102, 10.395, 9.396], [8.738, 3.546, 5.78], [5.336, 0.056, 10.789], [0.667, 8.96, 8.504], [3.413, 3.862, 13.219], [8.907, 6.324, 13.848], [4.006, 2.361, 11.098], [0.437, 9.957, 14.518], [1.92, 4.523, 22.114], [8.917, 4.516, 22.121], [0.168, 0.381, 21.823], [0.174, 7.106, 23.216], [5.915, 3.219, 18.913], [2.739, 6.684, 17.271], [7.171, 5.632, 21.836], [7.175, 9.886, 16.28], [7.171, 0.383, 21.83], [5.423, 5.962, 23.647], [0.153, 3.103, 21.632], [3.67, 1.853, 23.216], [7.731, 6.774, 19.148], [1.918, 0.713, 23.633], [6.457, 1.586, 19.687], [5.417, 3.151, 23.6], [2.039, 4.505, 19.818], [1.928, 8.406, 23.579], [3.687, 8.355, 21.627], [0.164, 1.854, 23.215], [0.732, 9.021, 17.581], [3.678, 7.108, 23.215], [0.045, 0.775, 17.315], [8.924, 8.403, 23.593], [8.18, 8.603, 14.928], [1.924, 5.966, 23.639], [1.912, 3.153, 23.582], [5.424, 9.768, 22.111], [0.807, 7.204, 16.918], [8.92, 0.708, 23.64], [3.673, 0.383, 21.821], [5.428, 8.404, 23.59], [6.292, 8.003, 19.569], [3.543, 5.397, 18.729], [5.423, 4.517, 22.123], [3.141, 10.235, 17.702], [3.546, 0.529, 19.513], [0.718, 4.706, 15.104], [6.55, 4.225, 15.848], [5.415, 0.708, 23.638], [1.624, 1.617, 19.382], [0.24, 6.137, 18.418], [7.167, 1.854, 23.223], [5.2, 9.768, 19.912], [8.919, 9.767, 22.114], [4.638, 7.104, 18.948], [8.926, 5.961, 23.644], [3.678, 3.104, 21.634], [6.403, 8.673, 17.628], [3.675, 5.63, 21.831], [8.88, 5.497, 18.343], [9.493, 1.72, 19.421], [5.121, 4.642, 19.938], [5.406, 10.212, 15.605], [8.911, 3.151, 23.598], [7.166, 3.101, 21.638], [1.922, 9.772, 22.107], [8.831, 9.838, 19.852], [0.17, 5.629, 21.83], [1.624, 0.145, 16.215], [1.996, 9.765, 20.017], [0.264, 10.438, 19.21], [7.405, 3.97, 17.685], [9.177, 4.367, 19.931], [4.263, 2.124, 18.322], [0.398, 3.23, 19.583], [2.32, 3.737, 16.993], [0.168, 8.354, 21.63], [7.176, 7.108, 23.222], [9.056, 1.99, 16.508], [7.177, 8.352, 21.632], [8.495, 0.601, 15.132], [5.849, 3.855, 12.207], [4.136, 8.471, 17.028], [7.737, 0.835, 17.57], [8.173, 3.349, 15.305], [7.963, 0.839, 19.44], [9.236, 9.995, 13.972], [10.228, 3.622, 17.435], [3.088, 1.498, 15.65], [2.682, 9.044, 15.382], [1.481, 3.121, 13.38], [9.165, 6.66, 16.472], [4.63, 1.096, 14.817], [3.843, 2.836, 16.728], [0.827, 7.213, 14.785], [5.296, 2.619, 15.542], [0.582, 2.238, 15.424], [4.786, 4.388, 17.297], [0.06, 5.884, 13.948], [1.563, 8.628, 14.085]]}, "structure_after_r2SCAN": {"cell_angstrom": [10.5, 10.5, 29.0], "elements": "O O O O O O Si Si Si O O O Si O Si Si Si Si O O O O O Si O O O Si O O Si O O O Si O O O Si O O Si O O O O O Si Si O Si O O O O O Si O O Si O Si O Si Si Si O O Si O O O O Hf Hf O Hf Hf O O Hf O O O Hf O O O O O O O Hf O Hf O O O O O Hf Hf O O O Hf Hf Hf O Hf O Hf O O O Hf O Hf O O O O O Hf O O O O O Hf O O Hf O Hf O O O Hf O O Hf Hf O O O Gd O O Al Al O O O Gd O Al Al O O O O Al Al", "tags": "11001100000011010001100001110101101101101100000100001011100001010101011112222112122221212122212121222122211211112112121221211112221211111111221211111111111111111111", "positions_angstrom": [[0.37, 5.132, 12.393], [3.701, 5.127, 10.879], [2.245, 6.961, 6.14], [9.739, 0.756, 5.353], [9.828, 1.2, 10.079], [7.668, 10.212, 9.797], [4.377, 3.445, 6.921], [8.325, 4.834, 6.702], [2.793, 5.748, 7.068], [3.972, 4.904, 6.289], [1.731, 2.239, 8.991], [9.006, 8.667, 5.681], [4.124, 0.88, 11.476], [2.904, 10.45, 10.993], [6.05, 4.673, 8.929], [8.527, 0.599, 10.876], [5.438, 9.182, 6.757], [8.047, 7.608, 6.478], [8.058, 1.578, 7.124], [1.207, 2.055, 11.691], [0.925, 9.212, 10.081], [2.16, 9.079, 7.89], [0.265, 2.458, 6.93], [9.608, 6.411, 8.712], [4.755, 3.789, 8.481], [7.018, 3.853, 9.894], [1.828, 8.513, 12.424], [7.985, 7.083, 14.923], [3.973, 8.956, 6.082], [8.52, 4.202, 11.964], [6.451, 1.424, 7.002], [7.584, 1.832, 11.447], [3.411, 7.801, 10.53], [10.213, 9.863, 7.56], [9.806, 4.8, 11.176], [10.464, 3.738, 10.169], [1.187, 9.284, 5.483], [5.58, 6.11, 9.566], [4.246, 3.87, 11.8], [9.506, 5.06, 7.814], [9.439, 6.102, 10.291], [2.297, 8.956, 10.961], [5.422, 9.258, 8.4], [1.712, 4.614, 7.54], [3.032, 2.526, 6.807], [6.487, 8.022, 6.351], [5.645, 2.652, 6.29], [3.982, 6.417, 9.872], [9.346, 2.083, 6.264], [3.34, 6.514, 8.381], [2.411, 8.58, 6.354], [6.914, 4.845, 7.548], [4.232, 0.906, 13.078], [8.411, 7.38, 8.087], [6.543, 6.354, 15.152], [8.899, 10.218, 12.176], [0.601, 2.226, 10.214], [0.404, 7.352, 8.484], [8.251, 6.157, 5.764], [1.647, 2.975, 7.562], [6.047, 0.08, 6.198], [0.536, 3.82, 16.17], [5.942, 1.275, 8.534], [7.221, 3.4, 11.42], [10.173, 9.781, 5.939], [6.094, 10.398, 9.39], [8.738, 3.546, 5.78], [5.376, 0.1, 10.809], [0.667, 8.96, 8.504], [3.436, 3.922, 13.191], [8.758, 6.525, 13.642], [4.046, 2.446, 11.012], [0.198, 10.094, 14.419], [1.565, 4.747, 21.896], [8.562, 4.74, 21.902], [-0.187, 0.605, 21.604], [-0.182, 7.33, 22.998], [5.596, 3.457, 18.703], [2.444, 6.943, 17.218], [6.816, 5.856, 21.617], [6.89, 10.06, 16.082], [6.816, 0.607, 21.611], [5.068, 6.186, 23.428], [-0.202, 3.327, 21.413], [3.314, 2.077, 22.997], [7.508, 7.045, 18.976], [1.563, 0.937, 23.414], [6.143, 1.805, 19.422], [5.062, 3.375, 23.382], [1.702, 4.732, 19.663], [1.573, 8.63, 23.36], [3.332, 8.579, 21.409], [-0.191, 2.078, 22.996], [0.4, 9.2, 17.459], [3.323, 7.332, 22.997], [-0.26, 0.966, 17.174], [8.569, 8.627, 23.374], [7.908, 8.756, 14.737], [1.569, 6.19, 23.42], [1.557, 3.377, 23.363], [5.068, 9.992, 21.893], [0.528, 7.392, 16.786], [8.565, 0.932, 23.422], [3.318, 0.607, 21.602], [5.073, 8.628, 23.372], [6.063, 8.243, 19.396], [3.241, 5.646, 18.628], [5.068, 4.741, 21.905], [2.761, 10.582, 17.553], [3.182, 0.828, 19.377], [0.46, 4.916, 15.02], [6.206, 4.437, 15.653], [5.06, 0.932, 23.42], [1.281, 1.855, 19.25], [-0.053, 6.233, 18.195], [6.812, 2.078, 23.004], [4.825, 9.983, 19.663], [8.564, 9.991, 21.895], [4.438, 7.281, 18.83], [8.571, 6.185, 23.426], [3.322, 3.328, 21.416], [6.189, 8.877, 17.458], [3.32, 5.854, 21.612], [8.552, 5.703, 18.145], [9.178, 1.93, 19.253], [4.804, 4.832, 19.77], [5.1, 10.447, 15.548], [8.556, 3.375, 23.38], [6.81, 3.325, 21.419], [1.566, 9.996, 21.889], [8.47, 10.052, 19.651], [-0.185, 5.853, 21.611], [1.322, 0.358, 16.093], [1.669, 10.003, 19.83], [-0.069, 10.655, 19.062], [7.019, 4.316, 17.493], [8.818, 4.585, 19.734], [3.92, 2.381, 18.186], [0.053, 3.463, 19.388], [1.949, 3.873, 16.9], [-0.188, 8.578, 21.412], [6.821, 7.332, 23.004], [8.764, 2.13, 16.25], [6.822, 8.576, 21.414], [8.234, 0.735, 14.911], [5.866, 3.877, 12.209], [3.857, 8.771, 17.033], [7.465, 1.014, 17.344], [7.796, 3.5, 15.159], [7.651, 1.07, 19.204], [9.01, 10.052, 13.863], [9.826, 3.791, 17.268], [2.735, 1.767, 15.402], [2.442, 9.286, 15.328], [1.459, 3.208, 13.381], [8.885, 6.836, 16.276], [4.334, 1.299, 14.714], [3.502, 3.073, 16.595], [0.647, 7.398, 14.661], [4.982, 2.797, 15.477], [0.231, 2.438, 15.289], [4.414, 4.638, 17.133], [-0.101, 6.061, 13.821], [1.399, 8.824, 14.008]]}, "run_times": ["melt and quench of 2 cells with the learned potential PET-MAD, 64 runs (164 atoms): 2,095 to 5,584 s each on 4 vCPUs (AMD EPYC, Intel Xeon).", "r²SCAN relaxation in VASP, 128 runs (164 atoms): 663 to 18,390 s each on 16 vCPUs (AMD EPYC, Intel Xeon).", "HSE06 single point in VASP, 4 runs (164 atoms): 1,049 to 1,639 s each on 16 vCPUs (AMD EPYC, Intel Xeon)."]}